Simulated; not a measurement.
{"property": "core-level binding energies and their shifts (XPS)", "surface": "hydroxylated monoclinic HfO₂(-111), with 2.3 terminal OH and 2.3 bridging OH per nm²", "species": "H2Se (hydrogen selenide), after a reaction on the surface. It is split into HSe (bonded to the surface's Hf) and H (bonded to the surface's O). Within the adsorbate 1 Se–H bond opened.", "structure_from": "r²SCAN+rVV10 in our DFT code relaxed it, after a search with a learned potential. That search was for the whole adsorbate and met this product on the way, so other products may lie lower, and the barrier to it wasn't calculated. In that functional it lies at -1.17 eV from the clean slab and the free adsorbate.", "series": ["Core levels of the products of the adsorption of the hydrides of Ge, As, Se and Br on hydroxylated monoclinic HfO₂(-111), with 2.3 terminal OH and 2.3 bridging OH per nm², changing the element", "Core levels of the products of the adsorption of the hydrides of group 16 on hydroxylated monoclinic HfO₂(-111), with 2.3 terminal OH and 2.3 bridging OH per nm², changing the element", "Core levels of the products of the adsorption of H2Se on hydroxylated crystalline oxides, changing the oxide", "Core levels of the products of the adsorption of H2Se on the metals, nitrides and oxides that meet in selective deposition, changing the surface", "Core levels of the products of the adsorption of H2Se on monoclinic HfO₂(-111), changing how the surface is ended"], "slab": "The slab was cut from the bulk crystal, with 3 trilayers, of which the lowest is held. Water was split on it, at places that were sought with the learned potential PET-MAD and ranked in r²SCAN+rVV10. Its back has the same ending, which is held too. Here its cell has 14 H, 78 O, 36 Hf and Se in all, on 1.31 nm², which makes 0.76 of the added species per nm². A terminal OH can lean over to bridge two Hf at almost no change of energy, so an adsorbate can move it. On the like face of ZrO₂ every OH is bridging.", "definition": "A binding energy is the energy that takes one electron out of that atom's core shell, with the other electrons relaxed and the nuclei held, as in the main line of an X-ray photoelectron spectrum (XPS). It counts from the clean face's vacuum level, with the substrate's own lines held where they are on the clean face, as spectra are aligned in practice. A measured spectrum counts from the sample's Fermi level, and so lies several eV lower, so it's the distances between the lines here, the substrate's included, that compare with one. A shift is this line less the other, so that a positive one is a higher binding energy. Its initial-state part is the change in the depth of the shell's Kohn–Sham level without a hole, and its final-state part is the rest, which is negative where the hole is better screened. Satellites, multiplets and vibrations are left out.", "method": "Plane-wave PAW DFT in VASP 6.6.1, in r²SCAN, HSE06 and PBEsol, all on that one structure, with a cutoff of 450 eV, real-space projectors, Gaussian smearing of 0.05 eV, the Γ point, and the Coulomb kernel cut off across the vacuum. The PAW files are H, O, Hf_sv_GW and Se_GW. Each energy is the difference of two self-consistent total energies, with and without the hole (ΔSCF). The hole is spherical and has no spin, and the rest of the core is frozen. The runs have no spin. The electron leaves the slab. Our own classical correction turns the thin slab, with a hole in every cell, into a thick solid with one hole. It treats the hole as a charge in a layered dielectric (after Komsa and Pasquarello, Phys. Rev. Lett. 110, 095505, 2013), whose permittivity is the slab's own answer to a field in r²SCAN. With a hole the bands' fillings are held, with few or no empty bands, so VASP's warnings of too few bands and of their order are expected. The energy is minimised until a step gains under 3 meV, or for at most 16 steps (twice, if those still gain over 30), in PBEsol from the ground state's orbitals, and then in each other functional from the last one's. That aims at the state which grows out of the ground state, though where the hole pulls an empty level down, electrons can drift into it. Charges are Bader's, from critic2, and count the hole's own. They're only a rough guide to a shift, since a hole makes its atom's basin swell, and the border between two atoms of one element moves easily. So a species' gain of Bader electrons overstates what the hole draws from the slab, most of all where its atom is bonded to the surface. A bond here is a distance within about 0.4 Å of the sum of two covalent radii.", "scale": "The calculation gives only differences, so each functional is made to match one measured line of each element, which no shift depends on: Se 3d5/2 at 53.1 eV from the Fermi level in 2H-NbSe₂ (as given by Merentsov et al., 2023), with HSE06 made to match r²SCAN on H2Se gas instead; Hf 4f7/2 at 14.2 eV from the Fermi level in hafnium (as given by the X-Ray Data Booklet), with HSE06 made to match r²SCAN on HfCl4 gas instead; O 1s at 539.9 eV in H2O gas (as given by Ozaki et al., 2016). ", "known_errors": "Our lab check was on OH, water and small molecules on oxides, half of them on TiO₂. r²SCAN missed 14 measured shifts between two lines of one element in one sample by 0.30 eV on average, or 11% of their mean size (HSE06 by 0.31 eV and PBEsol by 0.29 eV), and by 1.1 at most, and had the right sign in 14 of the 14 of 0.2 eV or more. It missed 4 distances between lines of unlike elements by 0.34 eV on average, or 0.16% (HSE06 by 0.26 eV and PBEsol by 0.53 eV), and by 0.5 at most. That met our own marks. It had no case like this one, with such a species on this sort of substrate, so these values' errors may be larger. A transition metal's own line in a compound is less sure: r²SCAN missed 6 measured shifts of Ti, Cr, Fe and Co between gases by 0.45 eV on average, or 18% (HSE06 by 0.30 eV). The scale of Se and Hf is set in a metallic crystal, and carries over to other materials less well. On such scales r²SCAN's binding energies of gases were off from measurements by -0.1 to +0.1 eV for Sn, -1.2 to -0.3 eV for Ti, -1.1 to -0.3 eV for Cr, +0.3 to +0.4 eV for Fe and +0.2 to +0.9 eV for Co (at most 0.3%), and no other element was tested. A distance between such a line and another element's has that error too, and shifts between like compounds should be surer. On the molecules by which we chose the PAW files, r²SCAN's shifts differed on average from those of all-electron PySCF, whose whole core relaxes, by 0.03 eV for Se (2%; 2 molecules; 0.03 eV in the final-state part alone), 0.04 eV for Hf (2%; 3 molecules; 0.25 eV in the final-state part alone) and 0.03 eV for O (2%; 8 molecules; 0.05 eV in the final-state part alone). In tests on a few insulators and semiconductors, a line moved by 0.03 eV on average and 0.16 at most with the holes twice as far apart, at the same coverage (21 holes, in PBEsol); by 0.03 eV on average and 0.10 at most with a thicker slab (9 holes, in PBEsol); by 0.01 eV on average and 0.08 at most with a finer k-mesh (15 holes, in PBEsol); by 0.03 eV on average and 0.13 at most with a cutoff of 600 eV and exact projectors (9 holes, in r²SCAN). Between our thin slabs of one compound, the distance of the substrate's own lines from each other varies by up to about 0.4 eV (0.7 in SrTiO₃). No shift of a surface species from a free molecule was checked against measurements, and such a one also has the error of the face's vacuum level. The lines are for this coverage, and include the field of the species in the other cells. In three PBEsol tests outside metals, a quarter of the coverage moved a line by 0.14 to 0.37 eV, or 14 to 27% of the species' change to the vacuum level. A line also depends on its structure: bonds 0.02 Å shorter moved one molecule's Hf 4f by 0.22 eV.", "substrate": {"about": "Its own lines are of a hole on one atom near the clean slab's middle, which is only 5 Å under its outermost atoms, moved by their initial-state shifts to the mean of that element's atoms there.", "binding_energy_eV": {"Hf 4f7/2": {"r²SCAN": 21.33, "HSE06": 21.31, "PBEsol": 20.97}, "O 1s": {"r²SCAN": 535.2, "HSE06": 535.2, "PBEsol": 535.35}}, "standard_deviation_of_those_atoms'_levels_in_r²SCAN_eV": {"Hf": 0.05, "O": 0.21}, "electronic_permittivity_in_the_slab's_middle_in_r²SCAN": 4.5, "change_of_the_vacuum_level_from_the_clean_face's_in_r²SCAN_eV": 0.17}, "lines": [{"line": "Se 3d5/2", "atom": "Se1", "which_is": "Se in HSe, bonded to H, and to Hf of the surface", "atoms_like_it_with_itself": 1, "bond_lengths_ang": {"H": [1.47], "surface Hf": [2.79]}, "hydrogen_bonds": ["accepted from O, 2.10 Å from the H"], "height_over_the_clean_face's_outermost_heavy_atom_ang": 1.0, "binding_energy_eV": {"r²SCAN": 59.01, "HSE06": 59.02, "PBEsol": 58.83}, "shifts": [{"from": "free H2Se's Se bonded to 2 H", "eV": {"r²SCAN": -3.47, "HSE06": -3.45, "PBEsol": -3.38}, "initial-state_part_in_r²SCAN_eV": -1.37, "final-state_part_in_r²SCAN_eV": -2.1}], "in_r²SCAN": {"bader_charge_without_and_with_the_hole_e": [-0.53, -0.15], "species'_gain_of_bader_electrons_with_the_hole": 0.29, "correction_for_the_hole's_images_already_included_eV": 2.62}}, {"line": "Hf 4f7/2", "atom": "Hf2", "which_is": "surface Hf bonded to 6 O, and to Se of the species", "atoms_like_it_with_itself": 1, "bond_lengths_ang": {"O": [2.11, 2.13, 2.14, 2.14, 2.18, 2.27], "species Se": [2.79]}, "height_over_the_clean_face's_outermost_heavy_atom_ang": -1.7, "binding_energy_eV": {"r²SCAN": 21.29, "HSE06": 21.28, "PBEsol": 20.95}, "shifts": [{"from": "the substrate's own line", "eV": {"r²SCAN": -0.04, "HSE06": -0.03, "PBEsol": -0.03}, "initial-state_part_in_r²SCAN_eV": 0.02, "final-state_part_in_r²SCAN_eV": -0.06}], "in_r²SCAN": {"bader_charge_without_and_with_the_hole_e": [2.61, 2.68], "correction_for_the_hole's_images_already_included_eV": 2.33}}, {"line": "O 1s", "atom": "O3", "which_is": "surface O bonded to 2 H and Hf", "atoms_like_it_with_itself": 1, "bond_lengths_ang": {"H": [0.96, 1.03], "Hf": [2.24]}, "hydrogen_bonds": ["accepted from O, 2.18 Å from the H", "donated to Se, 2.10 Å from the H"], "height_over_the_clean_face's_outermost_heavy_atom_ang": 0.2, "binding_energy_eV": {"r²SCAN": 538.64, "HSE06": 538.64, "PBEsol": 538.55}, "shifts": [{"from": "the substrate's own line", "eV": {"r²SCAN": 3.43, "HSE06": 3.44, "PBEsol": 3.2}, "initial-state_part_in_r²SCAN_eV": 1.96, "final-state_part_in_r²SCAN_eV": 1.47}], "in_r²SCAN": {"bader_charge_without_and_with_the_hole_e": [-1.31, -0.82], "correction_for_the_hole's_images_already_included_eV": 2.52}}], "agreement_of_the_functionals": {"shifts_whose_sign_they_agree_on": 2, "shifts_whose_sign_they_disagree_on": 0, "other_shifts_within_0.1_eV_of_zero_in_one_or_more": 1, "their_mean_span": "0.11 eV, or 5% of the shifts' mean size"}, "clean_face's_top_atoms'_binding_energies_in_r²SCAN_eV": ["O bonded to H and Hf, 0.0 Å deep: 535.96", "Hf bonded to 7 O, 1.9 Å deep: 21.28", "Hf bonded to 7 O, 2.2 Å deep: 21.59", "O bonded to H and 2 Hf, 0.6 Å deep: 536.22", "O bonded to 3 Hf, 1.3 Å deep: 534.75", "O bonded to 3 Hf, 1.2 Å deep: 535.15", "Hf bonded to 6 O, 1.9 Å deep: 21.52", "O bonded to 4 Hf, 2.8 Å deep: 535.51", "O bonded to 3 Hf, 2.0 Å deep: 534.75", "O bonded to 3 Hf, 1.7 Å deep: 535.11", "O bonded to 3 Hf, 3.2 Å deep: 535.19"], "structure": {"about": "In Å, with z along the outward normal. The atoms with lines are numbered, and the rest of the species and the slab's nearest atoms follow.", "cell_ang": [[11.87, 0.0, 0.0], [-4.945, 11.033, 0.0], [0.0, 0.0, 22.0]], "atoms": ["Se1 0.00 0.00 0.00", "Hf2 -0.31 0.04 -2.78", "O3 2.55 -1.56 -0.89", "H 0.82 1.22 0.02", "H 3.32 -1.42 -0.32", "H 1.73 -1.09 -0.48", "O -0.24 -0.23 -4.87", "O 1.74 0.61 -2.85", "O -0.72 2.12 -2.44", "O -1.55 -1.61 -2.22", "O 0.85 -1.79 -2.90", "H 1.73 -3.57 -1.15", "Hf 2.81 -1.21 -3.09", "O -2.37 0.46 -3.63", "O 4.79 -1.60 -2.33", "O 1.89 3.21 -1.68", "H -2.26 1.62 -0.52", "O 1.22 -4.21 -1.65", "O 3.24 -3.20 -3.69", "Hf -3.32 -1.51 -3.26", "H 2.41 3.95 -1.27", "Hf -0.45 -3.39 -2.73", "Hf -2.00 0.60 -5.73", "Hf -2.79 2.43 -2.96"]}, "run_times": ["the ground state of a slab in VASP, in PBEsol and then r²SCAN and then HSE06, with its answer to a field (129 atoms): 3,740 s on 16 vCPUs (AMD EPYC).", "a core hole of a slab in VASP, in PBEsol and then r²SCAN and then HSE06, 3 runs (129 atoms): 1,700 to 3,183 s each on 16 vCPUs (AMD EPYC)."]}